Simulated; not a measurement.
{"material": "amorphous SiO₂/largely crystalline HfO₂ with an oxide layer of 75% Al and 25% Ho", "family": "dipole layers between amorphous silica and largely crystalline hafnia", "design": {"dopant": "Al", "codopant": "Ho", "share": 25}, "added_cations_1e14_per_cm2": {"Al": 5.44, "Ho": 1.81}, "method": "Learned potentials made this structure. NEP89 quenched the two films, and PET-MAD relaxed them, and then, with every mass set to 25 u, melted the middle of the stack at 5000 K, held it at 3200 K for 4.5 ps, cooled it to 1400 K in 9 ps and then to 100 K, and relaxed it. r²SCAN in our DFT code at 500 eV (PAW, Γ point, dipole correction) then relaxed it for up to 12 steps, towards 0.12 eV/Å. Atoms tagged 0 stayed where the potentials put them, and those tagged 2 moved as one body. The undoped stacks' and crystalline oxides' values were calculated beforehand in our DFT code, with the same PAW files. A threshold shift is the vacuum step of a blank, which is the same stack with a layer of HfO₂, less this stack's. The learned potential is poor for open 4f shells, so it melted Y in place of Ho, and only the DFT relaxation tells the two apart. There Ho is trivalent, with its 4f electrons held in the core, so their levels are left out of the gap.", "check_against_measurements": "This method missed its check: for six elements, differences between mean shifts were 0.32 V off, where 0.25 was allowed and predicting no change gives 0.44. That supports a large change's direction, and not its size. The other quantities are unchecked. Measured with Al alone, in other stacks: +40 mV for each 10¹⁴/cm² (Suarez-Segovia et al., IEEE Electron Device Letters), and +0.12 V for 0.56 nm of its oxide (Zheng et al., IEEE Transactions on Electron Devices, 2022). No measured shift was compared for Ho.", "limits": "There is no silicon channel, gate metal or fixed charge, and the layer was put at the interface by hand. The potentials have no explicit long-range electrostatics. PET-MAD's energies favour large dipoles more than r²SCAN's do, so it probably exaggerates differences between layers. The slab's free faces can set its gap. The melt's height is fixed by an assumed volume for each oxide, which the added thickness mostly repeats.", "note": "This is one small glass. Its step scatters from glass to glass by 0.6 to 1.2 V, depending on the layer, so only the mean of many is a prediction. A state's shares are as our DFT code divides it among the atoms, and another division would give other shares.", "caution": "Some of these results are doubtful; see the notes after them.", "zero_of_the_shifts": "The blank only adds HfO₂ to HfO₂, which should shift nothing, yet its vacuum step lies 0.26 ± 0.05 V from that of the stack with no layer, for an unknown cause. So the zero of these shifts is unsure by about that much, and those from the blank were mostly more negative than the measured ones.", "threshold_shift_of_all_cells_V": {"mean": 0.084, "standard_error": 0.072, "cells": 127, "mean_from_the_stack_with_no_layer": 0.348}, "r2SCAN": {"vacuum_step_hafnia_less_silica_eV": -1.844, "slab_gap_eV": 4.241, "highest_filled_state_shares": {"O": 0.95, "Si": 0.0, "Hf": 0.03, "Al": 0.01, "Ho": 0.01}, "lowest_empty_state_shares": {"O": 0.39, "Si": 0.0, "Hf": 0.61, "Al": 0.0, "Ho": 0.0}, "threshold_shift_V": 1.077, "largest_force_left_eV_per_angstrom": 0.618, "dopants": {"Al": {"effective_coordination_number": 4.24, "oxygen_bond_angstrom": 1.8, "share_of_its_oxygens_on_Si": 0.43, "share_of_its_oxygens_on_Hf": 0.48}, "Ho": {"effective_coordination_number": 5.98, "oxygen_bond_angstrom": 2.273, "share_of_its_oxygens_on_Si": 0.31, "share_of_its_oxygens_on_Hf": 0.62}}, "Si_O_Si_bridges": 41, "oxygens_on_one_Si": 14, "O_O_bonds": 0}, "structure_from_the_learned_potentials": {"cell_angstrom": [10.5, 10.5, 29.0], "elements": "O Si Si O O Si Si O O Si O O O O O O Si Si O O O O O Si O O O O O Si O O Si Si Si O O O O O Si O Si O O Si O Si O O O O O O Si Si Si O Si O Si O O O O O Si Si Si O O O O O Hf O O O O O Hf O Hf O Hf O O O O Hf O O O O O Hf O Hf Hf O Hf O O Hf Hf O O O O Hf O O Hf O O Hf Hf O Hf Hf O Hf Hf O O O Hf O O O O Hf O Hf O O Hf Hf O O O O O O O Al O Al O Ho O O Al Al O Ho O Al O O O O O Al", "tags": "10001001011011011111001100001111101001110010110010011001110010110010011122221221212122121122222112222121121211221221121211111121211221122211111111111111111111111111", "positions_angstrom": [[0.556, 3.292, 10.916], [0.858, 0.258, 6.763], [0.683, 7.931, 6.415], [0.767, 7.976, 8.045], [7.812, 1.667, 13.603], [5.648, 7.048, 6.669], [1.409, 3.101, 6.828], [2.332, 7.776, 15.996], [6.904, 7.275, 5.617], [2.539, 1.421, 12.246], [10.237, 9.386, 12.882], [8.52, 2.298, 8.29], [3.626, 2.227, 13.198], [5.855, 0.0, 12.342], [2.857, 6.079, 8.135], [1.089, 1.486, 12.876], [1.352, 7.148, 14.853], [7.096, 2.016, 14.993], [9.506, 7.606, 11.051], [2.175, 8.92, 10.152], [10.346, 3.455, 6.57], [1.143, 9.414, 5.881], [1.082, 5.533, 14.724], [9.549, 9.186, 11.44], [4.306, 6.373, 6.014], [8.108, 4.556, 7.069], [7.948, 8.412, 7.702], [8.141, 2.042, 5.817], [6.595, 9.346, 9.722], [7.658, 2.582, 9.699], [9.353, 5.171, 11.509], [0.575, 5.851, 9.597], [3.249, 6.848, 12.402], [8.178, 8.204, 6.081], [5.996, 0.033, 10.68], [1.36, 10.481, 8.286], [1.685, 6.778, 5.887], [2.616, 1.809, 10.688], [4.427, 10.288, 10.24], [4.119, 8.189, 11.981], [8.206, 0.493, 6.371], [6.148, 6.028, 7.818], [9.743, 3.64, 11.79], [6.993, 0.261, 7.466], [9.858, 4.33, 16.183], [3.405, 9.386, 11.084], [1.627, 2.932, 8.415], [8.802, 3.104, 6.894], [10.234, 9.74, 10.068], [5.395, 8.51, 7.399], [6.852, 3.969, 9.32], [8.582, 2.756, 11.046], [2.626, 6.547, 10.955], [9.749, 0.4, 6.885], [2.838, 5.842, 6.541], [1.852, 3.044, 9.995], [9.628, 6.198, 10.306], [4.068, 5.593, 13.045], [6.639, 9.308, 8.134], [1.596, 1.596, 6.195], [0.216, 4.16, 14.832], [2.412, 4.269, 6.255], [2.998, 10.353, 12.364], [6.562, 1.456, 10.113], [9.667, 7.594, 5.892], [8.064, 9.692, 5.376], [2.212, 5.761, 9.624], [0.899, 9.18, 9.136], [7.376, 5.182, 8.386], [8.473, 6.051, 9.189], [9.991, 3.685, 13.431], [2.815, 4.32, 10.062], [4.56, 6.543, 21.813], [4.23, 8.292, 23.624], [3.082, 10.043, 23.198], [7.039, 4.793, 23.577], [3.14, 3.526, 18.221], [9.483, 8.296, 23.621], [7.082, 10.046, 21.618], [3.738, 1.668, 16.384], [0.418, 1.293, 22.091], [0.532, 6.634, 18.0], [5.675, 4.792, 22.099], [5.927, 2.927, 17.963], [3.085, 3.042, 23.195], [1.787, 4.798, 23.574], [6.167, 1.329, 19.976], [7.088, 6.537, 21.616], [1.005, 2.321, 17.606], [7.194, 10.003, 19.527], [4.558, 3.043, 21.805], [4.556, 10.046, 21.813], [9.809, 6.546, 21.808], [1.786, 1.293, 23.564], [9.482, 4.798, 23.624], [4.58, 8.23, 18.171], [3.215, 9.817, 17.687], [8.338, 6.543, 23.201], [5.673, 1.295, 22.102], [9.48, 1.289, 23.619], [8.336, 3.044, 23.206], [8.283, 9.219, 16.916], [1.832, 3.047, 21.611], [1.884, 6.723, 19.478], [4.357, 3.885, 14.056], [7.088, 3.044, 21.62], [3.432, 6.433, 18.286], [9.808, 3.047, 21.816], [0.678, 1.175, 20.011], [1.922, 10.025, 19.442], [9.802, 10.043, 21.803], [7.041, 8.293, 23.57], [1.776, 2.789, 19.491], [1.832, 10.04, 21.61], [1.837, 6.542, 21.611], [7.231, 3.187, 19.505], [7.201, 6.566, 19.422], [4.227, 1.298, 23.623], [9.602, 1.345, 17.333], [3.084, 6.542, 23.199], [3.222, 1.222, 19.509], [4.668, 1.297, 18.082], [9.644, 8.252, 18.055], [10.117, 0.413, 15.358], [0.864, 4.714, 19.757], [8.417, 4.94, 19.734], [0.423, 4.797, 22.096], [3.137, 8.403, 19.733], [1.789, 8.295, 23.568], [0.646, 9.774, 17.677], [0.591, 8.361, 19.912], [8.336, 10.042, 23.2], [7.039, 1.297, 23.578], [9.768, 4.927, 18.13], [5.832, 8.27, 19.909], [4.229, 4.789, 23.618], [0.422, 8.297, 22.093], [5.671, 8.294, 22.099], [8.389, 8.288, 19.623], [8.749, 0.447, 18.862], [5.898, 4.808, 19.868], [8.56, 6.493, 17.794], [2.199, 10.469, 15.077], [6.142, 0.684, 15.347], [8.185, 10.023, 11.548], [7.495, 0.071, 13.024], [9.007, 2.988, 18.467], [6.849, 9.537, 15.917], [7.837, 9.414, 14.353], [4.789, 4.854, 17.639], [5.825, 10.097, 18.018], [5.228, 8.804, 15.828], [9.621, 9.352, 14.531], [1.96, 9.432, 16.475], [2.122, 7.418, 13.428], [4.32, 10.256, 14.412], [6.113, 3.326, 14.758], [0.981, 1.154, 14.555], [1.294, 2.884, 15.139], [5.946, 6.729, 17.823], [8.117, 2.033, 16.229], [3.545, 4.27, 15.769], [10.472, 7.969, 15.202], [2.501, 2.928, 16.58]]}, "structure_after_r2SCAN": {"cell_angstrom": [10.5, 10.5, 29.0], "elements": "O Si Si O O Si Si O O Si O O O O O O Si Si O O O O O Si O O O O O Si O O Si Si Si O O O O O Si O Si O O Si O Si O O O O O O Si Si Si O Si O Si O O O O O Si Si Si O O O O O Hf O O O O O Hf O Hf O Hf O O O O Hf O O O O O Hf O Hf Hf O Hf O O Hf Hf O O O O Hf O O Hf O O Hf Hf O Hf Hf O Hf Hf O O O Hf O O O O Hf O Hf O O Hf Hf O O O O O O O Al O Al O Ho O O Al Al O Ho O Al O O O O O Al", "tags": "10001001011011011111001100001111101001110010110010011001110010110010011122221221212122121122222112222121121211221221121211111121211221122211111111111111111111111111", "positions_angstrom": [[0.452, 3.244, 10.771], [0.858, 0.258, 6.763], [0.683, 7.931, 6.415], [0.767, 7.976, 8.045], [7.802, 1.482, 13.597], [5.648, 7.048, 6.669], [1.409, 3.101, 6.828], [2.241, 7.42, 15.765], [6.904, 7.275, 5.617], [2.426, 1.418, 12.093], [10.258, 9.312, 12.824], [8.52, 2.298, 8.29], [3.454, 2.333, 12.973], [5.773, -0.059, 12.269], [2.857, 6.079, 8.135], [0.923, 1.307, 12.568], [1.224, 6.76, 14.656], [6.999, 1.759, 14.958], [9.381, 7.564, 11.099], [2.08, 8.892, 10.237], [10.346, 3.455, 6.57], [1.143, 9.414, 5.881], [0.983, 5.16, 14.592], [9.495, 9.151, 11.392], [4.306, 6.373, 6.014], [8.108, 4.556, 7.069], [7.948, 8.412, 7.702], [8.141, 2.042, 5.817], [6.609, 9.329, 9.72], [7.574, 2.531, 9.637], [9.265, 5.087, 11.419], [0.645, 5.979, 9.769], [3.266, 6.77, 12.356], [8.178, 8.204, 6.081], [5.918, -0.0, 10.625], [1.36, 10.481, 8.286], [1.685, 6.778, 5.887], [2.588, 1.771, 10.544], [4.375, 10.132, 10.171], [3.985, 8.255, 12.228], [8.206, 0.493, 6.371], [6.148, 6.028, 7.818], [9.631, 3.539, 11.636], [6.993, 0.261, 7.466], [9.645, 3.889, 15.858], [3.356, 9.335, 11.109], [1.627, 2.932, 8.415], [8.802, 3.104, 6.894], [10.162, 9.675, 10.013], [5.395, 8.51, 7.399], [6.852, 3.969, 9.32], [8.472, 2.632, 10.984], [3.03, 6.614, 10.771], [9.749, 0.4, 6.885], [2.838, 5.842, 6.541], [1.81, 3.042, 9.966], [9.608, 6.193, 10.315], [4.121, 5.568, 13.026], [6.639, 9.308, 8.134], [1.596, 1.596, 6.195], [0.118, 3.779, 14.601], [2.412, 4.269, 6.255], [2.997, 10.413, 12.287], [6.433, 1.431, 10.023], [9.667, 7.594, 5.892], [8.064, 9.692, 5.376], [2.264, 5.788, 9.632], [0.899, 9.18, 9.136], [7.376, 5.182, 8.386], [8.519, 6.046, 9.133], [9.837, 3.457, 13.235], [2.74, 4.327, 10.142], [4.233, 5.928, 21.306], [3.902, 7.677, 23.116], [2.754, 9.428, 22.691], [6.711, 4.178, 23.07], [3.011, 2.803, 17.855], [9.156, 7.68, 23.114], [6.754, 9.431, 21.111], [3.683, 1.147, 15.9], [0.09, 0.678, 21.584], [0.359, 6.11, 17.516], [5.347, 4.177, 21.592], [5.806, 2.286, 17.614], [2.757, 2.427, 22.688], [1.459, 4.183, 23.067], [5.638, 0.636, 19.534], [6.76, 5.922, 21.109], [0.963, 1.55, 17.089], [6.91, 9.433, 19.019], [4.23, 2.428, 21.298], [4.228, 9.43, 21.306], [9.481, 5.931, 21.301], [1.458, 0.678, 23.057], [9.155, 4.183, 23.117], [4.281, 7.607, 17.505], [3.01, 9.463, 17.289], [8.01, 5.928, 22.694], [5.345, 0.68, 21.595], [9.153, 0.674, 23.112], [8.008, 2.429, 22.699], [8.106, 9.119, 16.955], [1.505, 2.432, 21.104], [1.701, 6.129, 18.993], [4.375, 3.776, 13.884], [6.76, 2.428, 21.112], [3.238, 5.783, 17.819], [9.481, 2.432, 21.308], [0.299, 0.549, 19.467], [1.709, 9.484, 19.022], [9.474, 9.428, 21.296], [6.714, 7.677, 23.062], [1.426, 2.193, 18.98], [1.505, 9.425, 21.103], [1.509, 5.927, 21.104], [7.236, 2.384, 19.028], [6.894, 6.005, 18.948], [3.899, 0.682, 23.116], [9.457, 0.736, 17.191], [2.757, 5.927, 22.692], [2.869, 0.67, 19.227], [4.377, 0.778, 17.819], [9.477, 7.695, 17.754], [9.92, 0.05, 15.183], [0.679, 4.19, 19.263], [8.076, 4.313, 19.158], [0.096, 4.182, 21.589], [2.867, 7.819, 19.137], [1.461, 7.68, 23.061], [0.407, 9.274, 17.331], [0.315, 7.751, 19.442], [8.008, 9.427, 22.693], [6.711, 0.682, 23.071], [9.58, 4.457, 17.743], [5.53, 7.696, 19.371], [3.901, 4.174, 23.111], [0.094, 7.681, 21.586], [5.343, 7.679, 21.592], [8.135, 7.77, 19.256], [8.11, 0.522, 18.844], [5.602, 4.245, 19.421], [8.342, 6.061, 17.392], [1.946, 10.087, 14.714], [6.069, 0.36, 15.065], [8.157, 9.988, 11.589], [7.357, -0.104, 13.059], [9.312, 2.484, 18.249], [6.622, 9.256, 15.82], [7.726, 9.084, 14.281], [4.679, 4.186, 17.379], [5.635, 9.615, 17.467], [5.038, 8.382, 15.483], [9.49, 9.007, 14.364], [1.729, 9.094, 16.112], [1.884, 7.041, 13.185], [4.149, 10.03, 14.246], [6.036, 3.091, 14.769], [0.683, 0.716, 14.164], [1.131, 2.48, 14.81], [5.712, 6.155, 17.288], [7.984, 1.654, 16.224], [3.373, 3.828, 15.501], [10.344, 7.618, 15.04], [2.4, 2.352, 16.125]]}, "notes_on_the_results": {"known_limit": "Where our DFT code holds a lanthanide's 4f shell in the core, it uses pslibrary's PAW files with an added f projector. That projector was set by agreement with VASP, so a repeat in VASP isn't wholly independent. "}, "run_times": ["melt and quench of 2 cells with the learned potential PET-MAD, 64 runs (164 atoms): 3,241 to 6,886 s each on 4 vCPUs (AMD EPYC, Intel Xeon).", "r²SCAN relaxation in our DFT code, 128 runs (164 atoms): 120 to 968 s each on 16 vCPUs (AMD EPYC, Intel Xeon).", "HSE06 single point in our DFT code, 4 runs (164 atoms): 566 to 756 s each on 16 vCPUs (AMD EPYC, Intel Xeon)."]}